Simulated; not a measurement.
{"formula": "GeF2", "space_group": "P2_12_12_1", "property": "effective masses", "method": {"name": "r²SCAN+rVV10 without spin–orbit coupling or phonons, as the bare bands' conductivity masses, averaged over each edge's carriers at 300 K", "program": "The DFT code and BoltzTraP2 26.3.1", "known_error": "In our tests against HSE06 with spin–orbit coupling, r²SCAN's mean masses were 8% off for the electrons of 12 semiconductors and 13% off for the holes of nine, which were mostly too light."}, "notes": ["A carrier's mass is the harmonic mean over directions.", "The distance to the next band is the least at one k-point, among the states within 0.1 eV of the edge.", "Coordinates of k are in the reciprocal axes of the conventional cell.", "The remaining notes are on the crystal's structure and ground state.", "The gap of a halide in r²SCAN+rVV10 is typically 25 to 35% too narrow, by our tests."], "values": {"electron_mass_mₑ": 1.1, "electron_masses_by_direction_mₑ": {"along b": 0.73, "along c": 1.3, "along a": 1.7}, "electron_density_of_states_mass_mₑ": 1.8, "effective_density_of_conduction_states_at_300_K_per_cm3": 6.2e+19, "conduction_bottom_at": "near k = (0, 0.37, 0)", "distance_to_the_next_conduction_band_eV": 0.09, "hole_mass_mₑ": 2.5, "hole_masses_by_direction_mₑ": {"along b": 2.0, "along c": 2.0, "along a": 4.2}, "hole_density_of_states_mass_mₑ": 2.5, "effective_density_of_valence_states_at_300_K_per_cm3": 9.7e+19, "valence_top_at": "Γ", "distance_to_the_next_valence_band_eV": 0.46}, "structure": {"cell": {"a": 4.457, "b": 5.118, "c": 8.019}, "sites": [["Ge", "4a", 0.2479, 0.0052, 0.1271], ["F", "4a", 0.0398, 0.5885, 0.5276], ["F", "4a", 0.069, 0.2337, 0.2841]], "relaxed_in": "r²SCAN+rVV10", "starting_structure": "a measured one from the Crystallography Open Database"}, "ground_state": {"method": "r²SCAN+rVV10", "program": "dft", "energy_above_hull_meV_per_atom": 21, "magnetic_order": "none"}, "notes_on_the_results": {"notes": ["The remaining notes are on the crystal's structure and ground state.", "Its volume ends 9% smaller than in the measured structure from which it began. The calculation leaves out thermal and zero-point expansion."]}, "run_times": {"this_property": ["r²SCAN+rVV10 single point with band energies (12 atoms, 48 k-points, bands at 60 k-points): 28 s on 4 vCPUs (AMD EPYC).", "r²SCAN+rVV10 single point with band energies, 5 runs (12 atoms, 48 k-points): from 15 s (bands at 244 k-points) to 37 s (bands at 320 k-points) on 16 vCPUs, summing to 1.7 min.", "BoltzTraP2, band interpolation and Boltzmann transport (12 atoms, 4 bands, 662 irreducible k-points): 26 s on 4 vCPUs (AMD EPYC).", "Together these used 31 vCPU-minutes."]}}